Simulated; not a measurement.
{"property": "how strain changes a point defect's energies", "host": "fcc Ag", "formula": "Ag", "defect": "Au on a site of Ag", "symbol": "Au_Ag", "method": "Plane-wave PAW DFT, in a supercell of 108 sites with 6×6×6 k-points, Methfessel–Paxton smearing of 0.2 eV and the defect's own symmetry, at 0 K and without vibrations, dispersion or spin–orbit coupling. It started on that site and was rattled and relaxed, and no other site was searched. PBEsol relaxed the atoms to 0.005 eV/Å without strain, and to 0.01 at each strain of the series. r²SCAN and RPBE each moved the atoms again, without strain. Each method has its own lattice and elastic constants, and its cutoff's middle is 390 eV in PBEsol, 450 eV in r²SCAN and 390 eV in RPBE. Each relaxed cell was searched for lower electronic states of that symmetry. A strained one starts from the unstrained structure and magnetic order, so another form may come lower under strain. Dipoles come from the stress less the perfect supercell's, averaged over the defect's own symmetry.", "known_error": "On about 4×4×4 k-points the main method (PBEsol, or RPBE in Fe, Co and Ni) missed 63 measured volumes of solutes and vacancies in elemental metals by just over 25% of their mean size on average, with every clear sign right, which narrowly fails a mark that was set beforehand. It was worst in iron and for both vacancies that were checked, whose contractions came out about twice the measured ones. No compound was checked. The series' departures from straight lines depend on the k-mesh, and are unsure.", "definitions": "Strain and stress are positive in tension. The conventional cell's a lies along x and its b in the plane of x and y, and tensors are listed as xx, yy, zz, yz, xz and xy. The elastic dipole is minus the formation energy's slope in the strain, with the atoms' chemical potentials fixed. The relaxation volume is that energy's slope in the pressure, where 1 Å³ is 6.24 meV/GPa. It's the crystal's change of volume at a fixed number of sites. An atom's listed neighbours are only its nearest, and may leave out bonds that are over about a tenth longer. Under biaxial strain the crystal is a film on the named plane with a free face, and under uniaxial stress a bar along the named direction with free sides, both by linear elasticity.", "notes": ["In this host even 6×6×6 k-points leave a solute's relaxation volume somewhat uncertain. "], "host_crystal": {"space_group": "Fm-3m", "a_b_c_Å": {"PBEsol": [4.054, 4.054, 4.054], "r²SCAN": [4.105, 4.105, 4.105], "RPBE": [4.211, 4.211, 4.211]}, "volume_per_atom_Å3": {"PBEsol": 16.65, "r²SCAN": 17.29, "RPBE": 18.67}, "bulk_modulus_GPa": {"PBEsol": 119, "r²SCAN": 103, "RPBE": 74}, "elastic_constants_in_PBEsol_GPa": {"C11": 144, "C12": 106, "C44": 53}}, "structure_in_PBEsol": {"point_group_within_0.04_Å": "m-3m", "in_words": "One Au has 12 Ag at 2.87 Å, and lies on a site of Ag, which in the perfect crystal has 12 neighbours at a mean 2.87 Å.", "nearest_atoms_Å": ["Au 0.00 0.00 0.00", "Ag 0.00 -2.03 2.03", "Ag -2.03 2.03 0.00", "Ag -2.03 0.00 2.03", "Ag 0.00 2.03 2.03", "Ag 2.03 -2.03 0.00", "Ag -2.03 0.00 -2.03", "Ag 0.00 2.03 -2.03", "Ag 2.03 2.03 0.00", "Ag 2.03 0.00 -2.03", "Ag -2.03 -2.03 0.00", "Ag 2.03 0.00 2.03", "Ag 0.00 -2.03 -2.03"]}, "Bader_charges_and_volumes_in_PBEsol": "Au -0.31 e and 19.0 Å³", "elastic_dipole_eV": {"PBEsol": [0.2, 0.2, 0.2, 0.0, 0.0, 0.0], "r²SCAN": [0.1, 0.1, 0.1, 0.0, 0.0, 0.0], "RPBE": [-0.2, -0.2, -0.2, 0.0, 0.0, 0.0]}, "relaxation_volume_Å3": {"PBEsol": 0.2, "r²SCAN": 0.1, "RPBE": -0.4}, "slopes_of_the_formation_energy": {"meV_per_%_of_biaxial_strain": {"(1 1 1)": {"PBEsol": -2, "r²SCAN": -1, "RPBE": 2}}, "meV_per_%_of_strain_under_uniaxial_stress": {"[1 0 0]": {"PBEsol": 0, "r²SCAN": 0, "RPBE": 0}}}, "agreement_of_the_methods": "Each of the defect's volumes and slopes has 3 methods. All are close to zero in every method.", "series_in_PBEsol": {"hydrostatic_pressure": {"volume_change_%": [-1.5, 0.0, 1.5], "pressure_GPa": [1.87, 0.0, -1.7], "defect": {"change_in_formation_energy_meV": [3, 0, -2], "mean_distance_from_Au_to_its_12_nearest_Ag_Å": [2.854, 2.868, 2.882]}}, "biaxial_strain_on_(1 1 1)": {"strain_%": [-2.0, -1.0, 0.0, 1.0, 2.0], "stress_GPa": [-4.72, -2.18, 0.0, 1.84, 3.35], "volume_change_per_unit_strain": 1.12, "defect": {"change_in_formation_energy_meV": [8, 3, 0, -1, -1], "mean_distance_from_Au_to_its_12_nearest_Ag_Å": [2.847, 2.857, 2.868, 2.879, 2.89]}}, "uniaxial_stress_along_[1 0 0]": {"strain_%": [-1.0, 0.0, 1.0], "stress_GPa": [-0.51, 0.0, 0.56], "volume_change_per_unit_strain": 0.15, "defect": {"change_in_formation_energy_meV": [0, 0, 0], "mean_distance_from_Au_to_its_12_nearest_Ag_Å": [2.867, 2.868, 2.87]}}}, "run_times": ["PBEsol relaxation, in the DFT code (108 atoms): 52 s on 16 vCPUs (AMD EPYC).", "PBEsol relaxation and search for lower states of the perfect supercell, in the DFT code (108 atoms): 148 s on 16 vCPUs (AMD EPYC).", "PBEsol relaxation and search for lower states, in the DFT code (108 atoms): 279 s on 16 vCPUs (AMD EPYC).", "PBEsol relaxations and searches for lower states under strain of the perfect supercell, in the DFT code, 2 runs (108 atoms): 435 to 941 s each on 16 vCPUs (AMD EPYC).", "PBEsol relaxations and searches for lower states under strain, in the DFT code, 2 runs (108 atoms): 931 to 1,118 s each on 16 vCPUs (Intel Xeon).", "PBEsol relaxations and searches for lower states under strain of the perfect supercell, in the DFT code, in which at least one calculation stopped for want of memory (108 atoms): 2,046 s on 16 vCPUs (AMD EPYC).", "PBEsol relaxations and searches for lower states under strain of the perfect supercell, in the DFT code (108 atoms): 1,536 s on 32 vCPUs (Intel Xeon).", "PBEsol relaxations and searches for lower states under strain, in the DFT code, in which at least one calculation stopped for want of memory (108 atoms): 314 s on 16 vCPUs (AMD EPYC).", "PBEsol relaxations and searches for lower states under strain, in the DFT code (108 atoms): 1,640 s on 32 vCPUs (Intel Xeon).", "r²SCAN relaxation and search for lower states of the perfect supercell, in the DFT code (108 atoms): 431 s on 16 vCPUs (AMD EPYC).", "r²SCAN relaxation and search for lower states, in the DFT code (108 atoms): 735 s on 16 vCPUs (Intel Xeon).", "RPBE relaxation and search for lower states of the perfect supercell, in the DFT code (108 atoms): 187 s on 16 vCPUs (AMD EPYC).", "RPBE relaxation and search for lower states, in the DFT code (108 atoms): 174 s on 16 vCPUs (AMD EPYC)."]}